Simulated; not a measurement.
{"formula": "Tl2CeCu2Se4", "space_group": "C2/m", "property": "orbital make-up of the electronic states", "method": {"name": "r²SCAN+rVV10, with Löwdin's projections of the states", "program": "our DFT code", "known_error": "In our tests on 61 crystals, our DFT code and VASP agreed within 0.05 eV on a centre and 1 point on a share nine times in ten, but another choice of orbitals often changes a share by 10 to 60% of itself, and typically moves a centre by 0.1 eV, or by 0.3 for an early metal's d and 0.7 for a metal's p."}, "notes": ["Our DFT code projects the states on free atoms' orbitals, made orthogonal by Löwdin's method, and our own script averages over energy, so counts and shares are approximate.", "A shell's centre is the mean energy of the middle 80% of its filled states, over all its element's atoms, and its marks are the means around their 10% and 90% points. Its count includes its share of the bonds, so a formally empty shell has one too.", "Energies are from the valence-band top, and states are counted down to −12 eV, or −17 for Tl 6s, Tl 6p, Ce 5d and Se 4p. A shell may have gaps between its marks, so its centre is a mean and needn't be a level. Weight in a distant band can pull a mark far out, and the centre too.", "The shares of the highest filled and the lowest empty state are means over any states that are degenerate with them. Those within 0.3 eV can differ, since a flatter band nearby can outweigh that state.", "The rest of the states lies in shells that aren't named, such as most elements' outer s, or in no orbital, as between the atoms. Most metals' empty p shells aren't projected on, so their neighbours' counts and shares take in part of that weight.", "The d shell of Ce is wide enough to take in part of the neighbours' states, so its weight in the filled states can be too high.", "These states are calculated without spin–orbit coupling, which would split Ce 4f, Se 4p and Tl 6p.", "The remaining notes are on the crystal's structure and ground state.", "r²SCAN leaves the 4f electron of trivalent Ce at the Fermi level, which can make an insulator a metal. A partly filled 4f shell has several states in r²SCAN, and a calculation can end in one that is up to 0.1 eV per atom above the lowest.", "r²SCAN+rVV10 puts Cu's and Ag's filled d levels too high, so such a compound's gap is typically 0.6 to 1.1 eV too narrow, and can close.", "With spin–orbit coupling a gap in r²SCAN+rVV10 is usually too narrow, so it needn't be nearer the real one than the gap without."], "caution": "The crystal's structure or ground state is in some doubt; see the notes after the results.", "structure": {"cell": {"a": 14.756, "b": 4.064, "c": 7.856, "beta": 109.3}, "sites": [["Tl", "4i", 0.1383, 0, 0.5672], ["Ce", "2a", 0, 0, 0], ["Cu", "4i", 0.3168, 0, 0.0096], ["Se", "4i", 0.2022, 0, 0.1808], ["Se", "4i", 0.4756, 0, 0.238]], "relaxed_in": "r²SCAN+rVV10", "starting_structure": "a calculated one from the Alexandria database"}, "values": {"filled_shells": {"Tl 6s": {"electrons_per_atom": 1.9, "centre_eV": -5.0, "lower_mark_eV": -6.4, "upper_mark_eV": -1.9}, "Tl 6p": {"electrons_per_atom": 1.0, "centre_eV": null, "lower_mark_eV": null, "upper_mark_eV": -1.2}, "Ce 5d": {"electrons_per_atom": 2.2, "centre_eV": null, "lower_mark_eV": null, "upper_mark_eV": -1.2}, "Ce 4f": {"electrons_per_atom": 1.1, "centre_eV": -1.08, "lower_mark_eV": -2.8, "upper_mark_eV": -0.4}, "Cu 3d": {"electrons_per_atom": 9.7, "centre_eV": -2.17, "lower_mark_eV": -3.6, "upper_mark_eV": -0.9}, "Se 4p": {"electrons_per_atom": 4.6, "centre_eV": -2.88, "lower_mark_eV": -5.1, "upper_mark_eV": -0.8}}, "shares_within_0.3_eV_of_the_valence_band_top_percent": {"Se 4p": 44, "Cu 3d": 38, "Ce 4f": 10, "Ce 5d": 3, "Tl 6p": 2, "Tl 6s": 1, "the rest": 2}, "shares_within_0.3_eV_of_the_conduction_band_bottom_percent": {"Ce 4f": 96, "Se 4p": 1, "Ce 5d": 1, "Tl 6p": 1, "Cu 3d": 1}, "shares_of_the_highest_filled_state_percent": {"Se 4p": 45, "Cu 3d": 36, "Ce 4f": 17, "the rest": 1}, "shares_of_the_lowest_empty_state_percent": {"Ce 4f": 98, "the rest": 1}}, "ground_state": {"method": "r²SCAN+rVV10", "program": "our DFT code", "energy_above_hull_meV_per_atom": 0, "magnetic_order": "none"}, "notes_on_the_results": {"notes": ["Part of Tl 6p lies far down, among the s bands, which pull its lower mark down to −13.0 eV, and can pull its centre too, which comes out at −4.72 eV, so neither is given as a value.", "Part of Ce 5d lies far down, among the s bands, which pull its lower mark down to −11.8 eV, and can pull its centre too, which comes out at −3.81 eV, so neither is given as a value.", "The remaining notes are on the crystal's structure and ground state.", "Its Ce comes out tetravalent, with no moment, which is doubtful in a compound without N, O, F or Cl: in our tests Ce was trivalent in all 30 such compounds that had a gap and a measured structure, though most of their formulas ask for that. So the real crystal, if it exists, may have moments on Ce, and then a narrower gap or none, whatever the method's usual error."]}, "run_times": {"this_property": ["Our DFT code, r²SCAN+rVV10 single point with density of states (9 atoms, 256 k-points, 1,568-point k-mesh for the density of states): 1.9 min on 16 vCPUs (Intel Xeon)."]}}